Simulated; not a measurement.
{"formula": "BaSrTaN3", "space_group": "C2/c", "property": "electric field gradients and quadrupole couplings", "method": {"name": "r²SCAN", "program": "dft", "known_error": "In our tests on 74 crystals, 83 quadrupole couplings of various elements lay typically 10% from the measured ones, and within 25% four times in five, though small ones can be far off."}, "notes": ["The gradients are for atoms at rest. Vzz is the tensor's principal value of largest size. A coupling is the size of eQVzz/h, for the isotope's tabulated quadrupole moment Q (Stone, IAEA, INDC(NDS)-0833, 2021). A site's number counts its element's sites in the structure's order.", "Spin–orbit coupling is left out, which can move the gradients at and beside Ta. In our tests it moved some heavy elements' by next to nothing, and Bi's in Bi₂Se₃ by over half.", "The remaining notes are on the crystal's structure and ground state.", "The gap in r²SCAN is typically 20 to 30% too narrow, by our tests."], "structure": {"cell": {"a": 6.156, "b": 12.045, "c": 5.786, "beta": 101.03}, "sites": [["Ba", "4e", 0, 0.2472, 0.25], ["Sr", "4e", 0, 0.5787, 0.25], ["Ta", "4e", 0, 0.9491, 0.25], ["N", "4e", 0, 0.7885, 0.25], ["N", "8f", 0.2099, 0.0374, 0.4932]], "relaxed_in": "r²SCAN", "starting_structure": "a calculated one from the Alexandria database"}, "values": {"sites": {"Ba": {"Vzz_1e21_V_per_m2": -8.97, "asymmetry": 0.39, "isotope": "137Ba", "quadrupole_coupling_size_MHz": 51.2, "highest_NQR_line_MHz": 26.2}, "Sr": {"Vzz_1e21_V_per_m2": 7.49, "asymmetry": 0.67, "isotope": "87Sr", "quadrupole_coupling_size_MHz": 55.3, "highest_NQR_line_MHz": 8.87}, "Ta": {"Vzz_1e21_V_per_m2": -12.8, "asymmetry": 0.74, "isotope": "181Ta", "quadrupole_coupling_size_MHz": 981, "highest_NQR_line_MHz": 198}, "N1": {"Vzz_1e21_V_per_m2": -3.48, "asymmetry": 0.66, "Vzz_axis": "along b (towards a neighbouring Ta)", "isotope": "14N", "quadrupole_coupling_size_MHz": 1.72, "highest_NQR_line_MHz": 1.58}, "N2": {"Vzz_1e21_V_per_m2": 1.58, "asymmetry": 0.3, "Vzz_axis": "at 65° to its shortest bond (to Ta)", "isotope": "14N", "quadrupole_coupling_size_MHz": 0.781, "highest_NQR_line_MHz": 0.643}}}, "ground_state": {"method": "r²SCAN", "program": "dft", "energy_above_hull_meV_per_atom": 56, "magnetic_order": "none"}, "notes_on_the_results": {"notes": ["By Löwdin's projections, N1's p orbital along the axis of Vzz holds 1.44 electrons, and the two across it 1.37 each on average; N2's p orbital along the axis of Vzz holds 1.39 electrons, and the two across it 1.42 each on average. These counts move charge from anions to cations, so they compare only between sites with like neighbours, and to about 0.03 electron. In our tests an imbalance of under 0.2 electron followed the gradient poorly."]}, "run_times": {"this_property": ["r²SCAN single point with electric field gradients (12 atoms, 192 k-points): 17 s on 4 vCPUs (AMD EPYC).", "r²SCAN single point (12 atoms, 192 k-points): 24 s on 4 vCPUs (AMD EPYC).", "Together these used 2.7 vCPU-minutes."]}}